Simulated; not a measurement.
{"formula": "Fe5Co", "space_group": "P2/m", "property": "magnetocrystalline anisotropy and orbital moments", "method": {"name": "r²SCAN with spin–orbit coupling, in the projected form, by second variation, summed by tetrahedra, without the spins' canting", "program": "dft", "known_error": "On 20 ferromagnetic metals in our tests, given their measured structures and orders, it had the measured easy direction for 16 and the anisotropy constant within a factor of two for 10, but another order can reverse its sign. r²SCAN has no unique form for spins that can tilt. On 60 random magnets with small cells, in the DFT code but with smearing, older PAW data and coarser k-meshes, the spin–orbit part in its multicollinear form, which we trust less, differed from the projected form's by a median of 21%, and had the other sign for 6."}, "notes": ["The anisotropy field is 2K/M, the magnetic hardness is √(K/μ₀M²), and the bound on the energy product is for a coercivity as large as that field.", "The anisotropy is for 0 K, and includes the dipolar energy. We haven't tested the orbital moments against measurements.", "An element's sites are numbered as they come in the structure.", "The remaining notes are on the crystal's structure and ground state.", "r²SCAN puts the magnetic metals Cr, Fe and Co too low in energy beside many of their compounds, so one that has been made can seem unstable, most of all where that element is among its competing phases.", "r²SCAN can give a metal moments that are too large, or that the real one lacks, and can choose the wrong order."], "caution": "The crystal's structure or ground state is in some doubt; see the notes after the results.", "values": {"anisotropy_constant_MJ_per_m3": 0.1, "anisotropy_energy_meV_per_magnetic_atom": 0.0075, "easy_axis": "[1 0 0.02]", "hard_axis": "[−0.13 0 1]", "direction_is_clear_of_the_k_point_error": true, "anisotropy_field_T": 0.1, "magnetic_hardness_parameter": 0.14, "bound_on_the_energy_product_kJ_per_m3": 199, "spin_magnetisation_T": 2.53, "orbital_moments_μB": {"spins along [1 0 0.02]": {"Fe1": 0.047, "Fe2": 0.049, "Fe3": 0.05, "Co": 0.07}, "spins along b": {"Fe1": 0.046, "Fe2": 0.048, "Fe3": 0.05, "Co": 0.075}}}, "structure": {"cell": {"a": 2.48, "b": 4.02, "c": 6.953, "beta": 90.43}, "sites": [["Fe", "1a", 0, 0, 0], ["Fe", "2m", 0.3212, 0, 0.3351], ["Fe", "2n", 0.3297, 0.5, 0.8315], ["Co", "1f", 0, 0.5, 0.5]], "relaxed_in": "r²SCAN", "starting_structure": "a calculated one from the Alexandria database"}, "ground_state": {"method": "r²SCAN", "program": "dft", "energy_above_hull_meV_per_atom": 22, "magnetic_order": "ferromagnetic"}, "notes_on_the_results": {"notes": ["Spin–orbit coupling is added to the collinear state by second variation. In r²SCAN the spin moments within atomic spheres are Fe1 2.76, Fe2 2.80, Fe3 2.79, Co 1.99 μB. The magnetic atoms are taken to be those of Fe1, Fe2, Fe3 and Co.", "The easiest direction is [1 0 0.02]. Spins along b cost 0.0075 meV per magnetic atom more, and along [−0.13 0 1], the hardest, 0.0167. The barrier between the first two is K = 0.103 MJ/m³, to within about 0.018 from the k-points and how they are summed.", "In meV per magnetic atom, the energy along b less that along [1 0 0.02] is made of +0.0060 from spin–orbit coupling in second variation with smearing, +0.0008 from removing the smearing and +0.0007 from the dipolar fields between the atoms (without a sample's shape). Half the change in each element's spin–orbit energy is Fe +0.0071, Co −0.0009. That splits what two elements cause together equally between them, and would add up to the first part if second order were exact.", "Orbital moments are means over a site's atoms, projected on orthogonalised (Löwdin) atomic orbitals, in second variation, and positive where parallel to the atom's spin.", "The dipolar part is summed over the spin density of the run without spin–orbit coupling. It leaves out each atom's field on itself, taking an atom to be all the points that lie nearest to it.", "In its projected form, r²SCAN sees the spin density only along the direction that is being tested, so a tilt of the spins away from that direction has no exchange field. Symmetry lets the spins cant when they lie along some of these directions. The projected form leaves out the energy of that canting, which can exceed the whole anisotropy, and reverse its sign.", "The finest k-mesh has 4,608 points. The directions' energies are summed on it by tetrahedra, which have no smearing but converge more slowly with the k-mesh. The density, the spin and orbital moments and the elements' shares have a Gaussian smearing of 0.1 eV. The PAW data and the cutoff, of 561 eV, are the defaults of the DFT code.", "The remaining notes are on the crystal's structure and ground state.", "Another structure of this formula, one from Alexandria in space group Cmmm, lies 17 meV per atom below the crystal."]}, "run_times": {"this_property": ["r²SCAN single point (6 atoms, 576 k-points, spin-polarised): 28 s on 4 vCPUs (Intel Xeon).", "NumPy and SciPy, dipolar sum over the spin density: 2 s on 4 vCPUs (Intel Xeon).", "r²SCAN single point with force-theorem magnetic anisotropy, continued from the converged state (6 atoms, 576 k-points, 4,608-point k-mesh for the non-self-consistent bands, spin-polarised): 6.3 min on 4 vCPUs (Intel Xeon).", "Together these used 27 vCPU-minutes."]}}